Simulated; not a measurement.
{"formula": "Zr5Co", "space_group": "Cm", "property": "electric field gradients and quadrupole couplings", "method": {"name": "r²SCAN", "program": "dft", "known_error": "In our tests on 74 crystals, none a known magnet or with a U, 83 quadrupole couplings lay typically 10% from the measured ones, but small ones can be far off, and in four salts with nearly degenerate d orbitals Fe's Mössbauer splittings were mostly 1.6 to 3 times too large."}, "notes": ["The gradients are for atoms at rest. Vzz is the tensor's principal value of largest size. A coupling is the size of eQVzz/h, for the isotope's tabulated quadrupole moment Q (Stone, IAEA, INDC(NDS)-0833, 2021). A site's number counts its element's sites in the structure's order.", "The gradients are those of the magnetic state, whose order, uneven filling of the orbitals or slight distortion can give a site a gradient or an asymmetry that the structure's symmetry forbids. Where it makes a site's atoms differ, the largest is given. An NQR line leaves out the hyperfine field of that order, which would split it.", "The remaining notes are on the crystal's structure and ground state.", "r²SCAN puts the magnetic metals Cr, Fe and Co too low in energy beside many of their compounds, so one that has been made can seem unstable, most of all where that element is among its competing phases.", "r²SCAN can give a metal moments that are too large, or that the real one lacks, and can choose the wrong order."], "caution": "Some of these results are doubtful; see the notes after them.", "values": {"sites": {"Zr1": {"Vzz_1e21_V_per_m2": -5.26, "asymmetry": 0.81, "isotope": "91Zr", "quadrupole_coupling_size_MHz": 22.4, "highest_NQR_line_MHz": 6.11}, "Zr2": {"Vzz_1e21_V_per_m2": 5.25, "asymmetry": 0.45, "isotope": "91Zr", "quadrupole_coupling_size_MHz": 22.3, "highest_NQR_line_MHz": 6.46}, "Zr3": {"Vzz_1e21_V_per_m2": 4.5, "asymmetry": 0.03, "isotope": "91Zr", "quadrupole_coupling_size_MHz": 19.2, "highest_NQR_line_MHz": 5.75}, "Zr4": {"Vzz_1e21_V_per_m2": 2.82, "asymmetry": 0.17, "isotope": "91Zr", "quadrupole_coupling_size_MHz": 12.0, "highest_NQR_line_MHz": 3.58}, "Zr5": {"Vzz_1e21_V_per_m2": -3.81, "asymmetry": 0.32, "isotope": "91Zr", "quadrupole_coupling_size_MHz": 16.2, "highest_NQR_line_MHz": 4.76}, "Co": {"Vzz_1e21_V_per_m2": 5.86, "asymmetry": 0.25, "Vzz_axis": "along b", "isotope": "59Co", "quadrupole_coupling_size_MHz": 59.5, "highest_NQR_line_MHz": 12.7}}}, "structure": {"cell": {"a": 10.856, "b": 3.204, "c": 7.67, "beta": 108.29}, "sites": [["Zr", "2a", 0, 0, 0], ["Zr", "2a", 0.0423, 0, 0.4142], ["Zr", "2a", 0.2955, 0, 0.1575], ["Zr", "2a", 0.3671, 0, 0.63], ["Zr", "2a", 0.6709, 0, 0.7803], ["Co", "2a", 0.7254, 0, 0.3778]], "relaxed_in": "r²SCAN", "starting_structure": "a calculated one from the Alexandria database"}, "ground_state": {"method": "r²SCAN", "program": "dft", "energy_above_hull_meV_per_atom": 86, "magnetic_order": "antiferromagnetic"}, "notes_on_the_results": {"notes": ["By Löwdin's projections, Co's d orbitals hold 7.86 electrons, and dxy + dx²−y² − (dxz + dyz)/2 − dz² is +0.09, with z along the axis of Vzz. These counts move charge from anions to cations, so they compare only between sites with like neighbours, and to about 0.03 electron. A positive imbalance makes Vzz more positive, but uneven p orbitals, which aren't counted, often outweigh it.", "At Zr1, Zr2, Zr3, Zr4 and Zr5, a coarser mesh of k-points may change the gradient by up to a quarter, or by 0.04 × 10²¹ V/m² where it is small.", "Where the asymmetry is near 1, Vzz's sign and axis say little."]}, "run_times": {"this_property": ["r²SCAN single point with electric field gradients, 2 runs (12 atoms, spin-polarised): 3.8 min (405 k-points) and 5.5 min (900 k-points) on 16 vCPUs (AMD EPYC).", "r²SCAN single point (12 atoms, 405 k-points, spin-polarised): 3.7 min on 16 vCPUs (AMD EPYC).", "Together these used 3.5 vCPU-hours."]}}